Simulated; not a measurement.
{"material": "CoSn with Pb on 2 of 12 Sn sites", "family": "alloyed compounds of solder joints and wire bonds", "design": {"compound": "CoSn", "pad_additive": "none", "pad_percent": 20, "solder_additive": "Pb", "solder_percent": 20}, "method": "r²SCAN with PAW at 550 eV and 0.25 eV of Methfessel–Paxton smearing, on a k-mesh that stands for a block about 54 Å wide (80 Å for cells of up to eight atoms). The cell and atoms are relaxed within their starting symmetry, from a measured structure or a listed one that a learned potential may have relaxed. Additives sit where the learned potential PET-MAD, by relaxing candidates, finds them lowest. The elements and rivals were relaxed beforehand in the same way. Where a crystal has no moments and its bands overlap by under 0.4 eV, its gap is given too, in r²SCAN and HSE06, without spin–orbit coupling.", "check_against_measurements": {"summary": "For plain compounds the change of volume passed its check against diffraction, where differences between two missed by 1.6 percentage points (root mean square, 106 crystals), or 2.1 for those of Fe and Co (19). So did an additive's effect on it in alloys without Fe or Co, missing by 0.8 in 10 series. The heat was compared with calorimetry on 52 crystals, and on 11 additions, whose effects it missed by 3.7 kJ for each mole of atoms, against a bar of 2.5, and the energy above rivals is unchecked.", "properties": {"change of volume": {"bar": "missed, with an error in an additive's effect of 1.01 percentage points in alloys with Fe or Co, the only ones that missed, against a bar of 1 and 1.7 for predicting no change", "least_change_taken_as_resolved": "2.2 percentage points"}, "heat of reaction": {"bar": "missed, with an error in a change of 11 kJ for each mole of atoms, against a bar of 8 and 27 for predicting no change", "least_change_taken_as_resolved": "11.1 kJ/mol of atoms"}}}, "no_result": "The electrons did not reach self-consistency.", "run_times": ["search of arrangements with the learned potential PET-MAD (24 atoms): 38 s on 16 vCPUs (AMD EPYC).", "a step, with no result: 2,819 s on 16 vCPUs (Intel Xeon)."]}